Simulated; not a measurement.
{"title": "H• breaking the Si–N back bond of (*N)₃SiF, from the Si side, on amorphous Si₃N₄ with 4.3 F and 4.3 NH per nm², at site 1", "sort": "a radical's attack on a back bond", "process": "chemical etching, by neutral molecules or atoms in a vacuum, with no ions, light or solvent", "equation": "(*N)₃SiF + H(g) → (*N)₂SiHF + *N•", "notation": "A star marks an atom that is bound to the rest of the solid, a dot a dangling bond, and (g) one molecule or atom in the gas.", "surface": "amorphous Si₃N₄ with 4.3 F and 4.3 NH per nm². The values are those of this slab's site 1 alone, and a glass's other sites can differ widely, even with the same formula.", "molecules": ["H, hydrogen atom"], "series": [{"series": "A radical breaks one of a surface atom's bonds (the surface: amorphous Si₃N₄ with 4.3 F and 4.3 NH per nm²; the site: 1; the bond: to *N (a back bond); the atom's end groups: F; the atom's bonds to the solid: 3; the atom that the radical attacks: the reacting one)", "what_changes": "the etchant", "here": "H"}, {"series": "A radical breaks one of a surface atom's bonds (the etchant: H; the surface: amorphous Si₃N₄ with 4.3 F and 4.3 NH per nm²; the site: 1; the bond: to *N (a back bond); the atom's end groups: F; the atom's bonds to the solid: 3)", "what_changes": "the atom that the radical attacks", "here": "the reacting one"}, {"series": "A radical breaks one of a surface atom's bonds (the etchant: H; the atom's end groups: F; the atom's bonds to the solid: 3; the atom that the radical attacks: the reacting one; the kind of bond: one to the solid)", "what_changes": "the surface and its site, and where an atom has unlike bonds the one that breaks", "here": "amorphous Si₃N₄ with 4.3 F and 4.3 NH per nm²; site 1; (*N)₃SiF; bond to *N (a back bond)"}, {"series": "A radical breaks one of a surface atom's bonds (the etchant: H; the surface: amorphous Si₃N₄ with 4.3 F and 4.3 NH per nm²; the site: 1; the atom's end groups at first: F; the atom that the radical attacks: the reacting one; the kind of bond: one to the solid; the earlier steps' gas: HF)", "what_changes": "the number of earlier steps on that atom", "here": "0, (*N)₃SiF, bond to *N (a back bond)"}], "method": {"slab": "The slab was cut from a glass that learned NEP potentials quenched from the melt, and that r²SCAN+rVV10 relaxed to zero stress. Its lower part is held, and the cut bonds there are capped with H. The learned PET-MAD-S 1.6 annealed both the glass and the slab's top, and r²SCAN+rVV10 then chose among several forms. For this record DFT relaxed all but the 39 held atoms of the slab's 95 (Si₃₁N₄₁H₁₈F₅), in a periodic cell of 10.73 by 10.87 Å at 87° (1.16 nm²) that is 22.5 Å high. The cell's sides and the held atoms' places were set beforehand, with our DFT code, another plane-wave PAW code.", "dft": "Plane-wave PAW DFT in VASP 6.6.1, with a cutoff of 500 eV, the Γ point alone, Gaussian smearing of 0.01 eV and a dipole correction. Each gas is one molecule in a box, at the same cutoff. The PAW datasets are VASP's F_GW_new, H_GW, N_GW_new and Si, whose projectors are applied in real space on slabs. Structures were converged on r²SCAN+rVV10's own forces, to 0.03 eV/Å unless a doubt says otherwise, by our optimiser, in which a learned potential only chooses the next point. Each energy is then a single point from a fresh start, with its total moment held at a whole number. Where a closed shell on a slab had orbitals that polarise easily, or a narrow gap, a start with opposed moments was tried too, and a triplet if that won, if the gap was narrow or, in r²SCAN+rVV10, if one atom had filled and empty levels close together. A molecule with a small gap was tried at other total moments. Other methods began from r²SCAN+rVV10's moments, and on a slab kept an open shell's total. The lowest state is given, and that search can miss a lower one. The values in HSE06-D3(BJ), rev-vdW-DF2 and RPBE are such single points on r²SCAN+rVV10's structures, and not those methods' own minima or saddles. RPBE has no dispersion term, so can put a state that dispersion binds, as it does a large adsorbed molecule, far too high. Short launches in RPBE start each run, seed its spins, and print the charges of r²SCAN+rVV10's orbitals, which they then hold still. Their energies and forces, of which VASP can warn, aren't used. HSE06's exact exchange is on VASP's coarser grid (PRECFOCK = Fast), which by an estimate puts about 1% of such cases off by 0.02 to 0.05 eV, or over 10% of a small value.", "search": "Paths were searched with the potential PET-MAD (PET-MAD-S 1.6, learned from r²SCAN without spin), with D3(BJ) added. From 3 choices of reacting atoms it relaxed 80 poses with the bonds half made, tried to climb from 8 of them to saddles, and drove the bonds from 26 other starts, and found 0 paths. One of the lowest paths was then tried in DFT. Each saddle has a negative curvature in DFT, and was followed down on both sides. A lower path, or another reaction altogether, may exist. Any barrier between the gas and the path's start wasn't searched for in DFT. Beside those counts, a second search from 27 new starts, with another learned potential, offered DFT two further paths. The path that is given came from it. Paths that begin after some other reaction were refused. The lowest product was also sought by a second search, from new starts. Products with no other broken bond were also sought from every side of the bond. DFT also relaxed an adsorbed form that an earlier search had met on this surface, for this step or another. That gave the adsorbed complex. In a further try DFT led the etchant to the bond along 5 open lines, which PET-MAD had helped to choose. On a line, one of the etchant's atoms was held near points 0.2 Å apart while the rest relaxed roughly, and was then let go. Saddles were sought freely from the humps of any line that ended as asked. Of 5 starts, none gave the step's new bonds with no other change, and none took the etchant to another atom or bond.", "zero_point_terms": "They are harmonic, from the vibrations of 8 atoms at and around the reacting bonds, with all the others held. DFT's are from central differences of 0.03 Å, which soften the turning of an X–H, so that a free H₂'s or HF's reads up to about 200i cm⁻¹. "}, "known_errors": ["For five abstractions of H from silanes and germane by H or Br atoms in the gas, whose measured activation energies are 0.03 to 0.22 eV, r²SCAN+rVV10 and HSE06-D3(BJ) gave no barrier, and CCSD(T) on r²SCAN+rVV10's paths was 67% too low, so all missed our mark. The highest step of one atom's removal didn't predict the measured activation energies of eight whole etches of Si and SiO₂, and missed our mark. Three of those, all by halogens or their atoms, had a stage for which no path to a stable product was found, and the other five were off by 0.8 eV on average (about 80%). These checks, and any counts of repeated searches, are from calculations in our DFT code, another code. The quickest 26 of 28 steps that were searched afresh in both codes had the same sort of outcome, though in one a search found only a part of the path. Their r²SCAN+rVV10 barriers and other energies differed by a mean 0.018 eV (under 2%), and by at most 0.05 eV but for two reaction energies (0.13 and 0.28 eV), whose searches probably found different products. The other 2 weren't compared.", "In a random 44 steps with a whole barrier, a harder search from another seed moved that by a mean 0.04 eV (3%), and lowered no highest saddle by over 0.05 eV, but in two it found only a barrier 0.3 or 0.5 eV (5 or 48%) higher. Of eight with a partial or stray path, it lowered one by 1.05 eV (75% of those barriers' mean). Of 11 with no barrier, it gave a saddle in one. ", "Energies are electronic ones, extrapolated to no smearing, with no zero-point, thermal or entropy terms and no spin–orbit coupling. They hold for this slab and coverage, and the slab's size wasn't varied for this case.", "A radical's barrier depends on the side from which it comes, and even a harder search can miss the best side. "], "doubts": ["Semilocal DFT spreads an unpaired electron too widely, which usually lowers a radical's barriers, and can remove them.", "This is one patch of 1.2 nm² of one glass, whose sites differ from each other and from other patches'. Its top has tetrahedra that share an edge, which may be unusually reactive."], "reacting_bonds": {"mechanism_searched": "The radical binds to the reacting Si atom, and the bond parts. An attack on the bond's other atom is another step.", "site_and_mechanism": "directly", "bonds_to_form": ["Si71–H96"], "bonds_to_break": ["Si71–N58"]}, "outcome": "One saddle was found on the path.", "values": [{"quantity": "barrier", "definition": "The energy of the saddle less that of the adsorbed complex. The path itself starts 0.05 eV above the latter, and no barrier between those two was calculated. That minimum lies above the reactants apart in HSE06-D3(BJ), so there the rise from the gas is larger.", "eV": {"r²SCAN+rVV10": 0.47, "HSE06-D3(BJ)": 0.48, "rev-vdW-DF2": 0.42, "RPBE": 0.36}, "agreement": "The slab's 3 methods with dispersion span 0.06 eV, or 13% of r²SCAN+rVV10's value.", "zero_point_term_to_add_eV": {"r²SCAN+rVV10": 0.03}}, {"quantity": "saddle's energy from the gas", "definition": "The energy of the saddle less that of the reactants apart. It's negative where the saddle lies below the gas's level.", "eV": {"r²SCAN+rVV10": 0.3, "HSE06-D3(BJ)": 0.51, "rev-vdW-DF2": 0.14, "RPBE": 0.35}, "agreement": "The slab's 3 methods with dispersion agree on the sign, and span 0.37 eV, or 123% of r²SCAN+rVV10's value. RPBE, without dispersion, has the same sign as r²SCAN+rVV10.", "zero_point_term_to_add_eV": {"r²SCAN+rVV10": 0.14}}, {"quantity": "reverse barrier", "definition": "The energy of the saddle less that of the path's end.", "eV": {"r²SCAN+rVV10": 0.91, "HSE06-D3(BJ)": 0.91, "rev-vdW-DF2": 0.81, "RPBE": 0.98}, "agreement": "The slab's 3 methods with dispersion span 0.10 eV, or 11% of r²SCAN+rVV10's value.", "zero_point_term_to_add_eV": {"r²SCAN+rVV10": -0.07}}, {"quantity": "largest rise", "definition": "Each method's own largest rise from one state to a later one, between the reactants and the products, among the states that it calculated. In r²SCAN+rVV10 it's from the adsorbed complex to the saddle.", "eV": {"r²SCAN+rVV10": 0.47, "HSE06-D3(BJ)": 0.51, "rev-vdW-DF2": 0.42, "RPBE": 0.36}, "agreement": "The slab's 3 methods with dispersion span 0.09 eV, or 19% of r²SCAN+rVV10's value.", "zero_point_term_to_add_eV": {"r²SCAN+rVV10": 0.03}}, {"quantity": "adsorption energy", "definition": "The energy of the adsorbed complex less that of the reactants apart. It's negative where the gas binds, before it reacts. Only places near the reacting sites were searched.", "eV": {"r²SCAN+rVV10": -0.17, "HSE06-D3(BJ)": 0.03, "rev-vdW-DF2": -0.27, "RPBE": -0.01}, "agreement": "The slab's 3 methods with dispersion lie on both sides of zero, and span 0.30 eV, or 176% of r²SCAN+rVV10's value.", "zero_point_term_to_add_eV": {"r²SCAN+rVV10": 0.1}}, {"quantity": "reaction energy", "definition": "The energy of the path's end less that of the reactants apart. It's negative where the step releases energy. The product is the minimum in which this path ends, and may not be the lowest.", "eV": {"r²SCAN+rVV10": -0.61, "HSE06-D3(BJ)": -0.4, "rev-vdW-DF2": -0.67, "RPBE": -0.63}, "agreement": "The slab's 3 methods with dispersion agree on the sign, and span 0.27 eV, or 44% of r²SCAN+rVV10's value. RPBE, without dispersion, has the same sign as r²SCAN+rVV10.", "zero_point_term_to_add_eV": {"r²SCAN+rVV10": 0.21}}], "rate_constants": {"about": "log₁₀ of rates in s⁻¹ over one saddle at one site, by harmonic transition-state theory. Each takes its method's energies, and r²SCAN+rVV10's quantum vibrations of the atoms that the zero-point terms cover, with those under 50 cm⁻¹ raised to that. The spread is that of the methods with dispersion. It isn't the whole error, since tunnelling, other paths, anharmonic motion and the other atoms' entropy are left out. None is given where a barrier is too low for the theory, or from a molecule that the method binds by under 3kT. They haven't been checked against measurements, and aren't rates of growth or etching.", "tables": [{"of": "From the gas over the saddle. It's for a free site and an ideal gas at 1 Torr, and holds while adsorbed molecules mostly desorb again. None is given where they would mostly fill the site.", "rates": [{"celsius": 25, "log10_per_second": {"r²SCAN+rVV10": -1.9, "HSE06-D3(BJ)": -5.5, "rev-vdW-DF2": 0.7, "RPBE": -2.8}, "spread_in_decades": 6.2}, {"celsius": 250, "log10_per_second": {"r²SCAN+rVV10": 1.0, "HSE06-D3(BJ)": -1.0, "rev-vdW-DF2": 2.5, "RPBE": 0.5}, "spread_in_decades": 3.5}, {"celsius": 600, "log10_per_second": {"r²SCAN+rVV10": 2.5, "HSE06-D3(BJ)": 1.3, "rev-vdW-DF2": 3.4, "RPBE": 2.2}, "spread_in_decades": 2.1}]}, {"of": "From the adsorbed complex over the saddle. The molecule can desorb instead, so this doesn't rank gases by how readily they react.", "rates": [{"celsius": 25, "log10_per_second": {"r²SCAN+rVV10": null, "HSE06-D3(BJ)": null, "rev-vdW-DF2": 5.1, "RPBE": null}}, {"celsius": 250, "log10_per_second": {"r²SCAN+rVV10": null, "HSE06-D3(BJ)": null, "rev-vdW-DF2": 8.5, "RPBE": null}}]}, {"of": "Backwards from the path's end over the saddle.", "rates": [{"celsius": 25, "log10_per_second": {"r²SCAN+rVV10": -1.6, "HSE06-D3(BJ)": -1.6, "rev-vdW-DF2": 0.1, "RPBE": -2.8}, "spread_in_decades": 1.7}, {"celsius": 250, "log10_per_second": {"r²SCAN+rVV10": 4.6, "HSE06-D3(BJ)": 4.6, "rev-vdW-DF2": 5.6, "RPBE": 3.9}, "spread_in_decades": 1.0}, {"celsius": 600, "log10_per_second": {"r²SCAN+rVV10": 7.9, "HSE06-D3(BJ)": 7.9, "rev-vdW-DF2": 8.5, "RPBE": 7.5}, "spread_in_decades": 0.6}]}]}, "notes": ["A separate search over sites and conformers found no product of this equation alone that lies more than 0.05 eV below this path's."], "states": {"about": "All of these are r²SCAN+rVV10's, unless a key names another method. An atom's number is its place in the cell, and a bonded neighbour is any atom within about 1.3 times the sum of the covalent radii, which at a saddle can be a mere contact. Energies count from the surface before the step, with any arriving gas far away. An imaginary wavenumber is from DFT's curvature along a direction that the optimiser's model gave, so its size is roughly a lower limit. Stiff vibrations are the harmonic ones above 1300 cm⁻¹, of the atoms around the reacting bonds alone. An atom's moment is that within its Voronoi cell. A slab's gap and edges are those of the whole thin slab at its k-points, surface states and underside included, so they aren't the material's own. The dipole is the whole cell's, and is positive where its positive end is on top. Bader's charges are from VASP's smooth valence density, in basins that critic2 found, and in tests lay up to 0.23 e from those of our DFT code (about 6% of Si's, and 10% of H's). ", "in_order": [{"state": "the surface before the step", "is": "a minimum", "lengths_Å": {"Si71–N58": 1.8}, "bonded_neighbours_Å": {"N58": "Si61 1.74, Si41 1.75, Si71 1.80", "Si71": "F95 1.58, N66 1.73, N70 1.77, N58 1.80"}, "bader_charges_e": {"N58": -2.29, "Si71": 3.12}, "gap_eV": {"r²SCAN+rVV10": 4.04, "HSE06-D3(BJ)": 4.96}, "band_edges_from_the_vacuum_eV": {"r²SCAN+rVV10": {"highest_filled": -6.24, "lowest_empty": -2.2}, "HSE06-D3(BJ)": {"highest_filled": -6.93, "lowest_empty": -1.96}}, "dipole_e_Å": -0.63}, {"state": "the arriving gas", "is": "an atom of H", "bonded_neighbours_Å": {"H96": "none"}, "bader_charges_e": {"H96": 0.0}, "moments_muB": {"molecule": 1.0, "H96": 1.0}}, {"state": "the adsorbed complex", "is": "a minimum off the path, the lowest that was found with the gas whole, which may lie at another site", "energy_eV": -0.17, "lengths_Å": {"H96–Si69": 1.79, "H96–N70": 2.15}, "bonded_neighbours_Å": {"Si69": "N72 1.74, N70 1.77, N50 1.78, N57 1.80, H96 1.79", "N70": "Si69 1.77, Si71 1.77, Si60 1.79", "H96": "Si69 1.79"}, "bader_charges_e": {"Si69": 3.02, "N70": -2.17, "H96": -0.17}, "moments_muB": {"cell": 1.0, "H96": 0.59, "N70": 0.21}, "gap_eV": {"r²SCAN+rVV10": 1.26, "HSE06-D3(BJ)": 2.06}, "dipole_e_Å": -0.62, "other_bonds_since_the_reactants": "Si69–H96 formed"}, {"state": "the path's start", "is": "a minimum", "energy_eV": -0.11, "lengths_Å": {"Si71–H96": 3.52, "Si71–N58": 1.8}}, {"state": "the saddle", "is": "a saddle", "energy_eV": 0.3, "lengths_Å": {"Si71–H96": 1.58, "Si71–N58": 2.22}, "angles_deg": {"N58–Si71–H96": 55}, "imaginary_wavenumber_per_cm": 200, "stiff_vibrations_per_cm": [1659], "bonded_neighbours_Å": {"N58": "Si61 1.72, Si41 1.73, Si71 2.22", "Si71": "H96 1.58, F95 1.60, N66 1.77, N70 1.77, N58 2.22", "H96": "Si71 1.58"}, "bader_charges_e": {"N58": -1.87, "Si71": 3.01, "H96": -0.39}, "moments_muB": {"cell": 1.0, "N58": 0.49, "H96": 0.27}, "gap_eV": {"r²SCAN+rVV10": 1.41, "HSE06-D3(BJ)": 2.33}, "dipole_e_Å": -0.66}, {"state": "the path's end", "is": "a minimum", "energy_eV": -0.61, "lengths_Å": {"Si71–H96": 1.46, "Si71–N58": 3.19}, "stiff_vibrations_per_cm": [2322], "bonded_neighbours_Å": {"N58": "Si61 1.68, Si41 1.69", "Si71": "H96 1.46, F95 1.60, N70 1.75, N66 1.76", "H96": "Si71 1.46"}, "bader_charges_e": {"N58": -1.7, "Si71": 3.03, "H96": -0.64}, "moments_muB": {"cell": 1.0, "N58": 0.74}, "gap_eV": {"r²SCAN+rVV10": 0.93, "HSE06-D3(BJ)": 1.92}, "dipole_e_Å": -0.67}]}, "structures": {"about": "Positions in Å of the reacting groups and the atoms that hold them, with the vacuum along +z. The minima and saddles are r²SCAN+rVV10's. The slab is periodic in its plane, so two bonded atoms may be printed a cell apart.", "the path's start": "Si41 10.52 0.25 10.89; N58 10.48 1.36 12.25; Si61 9.42 2.74 12.23; N66 12.93 2.71 12.56; N70 13.06 -0.01 13.31; Si71 12.00 1.40 13.21; F95 11.53 1.79 14.67; H96 9.50 -0.45 14.87", "the saddle": "Si41 10.52 0.27 10.89; N58 10.42 1.46 12.13; Si61 9.36 2.81 12.21; N66 12.93 2.66 12.57; N70 13.20 -0.07 13.38; Si71 12.17 1.36 13.49; F95 12.16 2.01 14.95; H96 10.78 0.65 13.74", "the path's end": "Si41 10.50 0.29 10.88; N58 10.27 1.50 12.03; Si61 9.30 2.87 12.19; N66 13.03 2.67 12.63; N70 13.34 -0.12 13.44; Si71 12.83 1.48 13.92; F95 13.86 1.92 15.06; H96 11.49 1.50 14.51"}, "run_times": ["search for the step's paths with the learned potential PET-MAD and D3(BJ) (96 atoms): 4,163 s on 16 vCPUs (AMD EPYC).", "starts for a second search with the learned potential PET-MAD and D3(BJ) (96 atoms): 296 s on 8 vCPUs (AMD EPYC).", "searches for saddles and their ends with a learned potential, and not DFT (96 atoms): 21 s on one shared H100.", "single points on a second search's paths with the learned potential PET-MAD and D3(BJ) (96 atoms): 113 s on 4 vCPUs (AMD EPYC).", "r²SCAN+rVV10 relaxation in VASP, with the learned potential PET-MAD choosing the steps (95 atoms): 328 s on 16 vCPUs (AMD EPYC).", "r²SCAN+rVV10 single point in VASP, after a rough start in RPBE, 12 runs (95 to 96 atoms): 191 to 501 s each on 32 vCPUs (AMD EPYC, Intel Xeon).", "r²SCAN+rVV10 relaxation of a molecule in VASP, with the learned potential PET-MAD choosing the steps (1 atoms): 103 s on 8 vCPUs (AMD EPYC).", "r²SCAN+rVV10 single point of a molecule in VASP, after a rough start in RPBE (1 atoms): 146 s on 8 vCPUs (AMD EPYC).", "r²SCAN+rVV10 search for saddles and their ends in VASP, with the learned potential PET-MAD choosing the steps (96 atoms): 30,937 s on 32 vCPUs (Intel Xeon).", "r²SCAN+rVV10 relaxation in VASP, with the learned potential PET-MAD choosing the steps, 8 runs (95 to 96 atoms): 179 to 1,468 s each on 32 vCPUs (AMD EPYC, Intel Xeon).", "search for the lowest product with the learned potential PET-MAD and D3(BJ) (96 atoms): 599 s on 16 vCPUs (AMD EPYC).", "first guesses at the step's saddles with the learned potential PET-MAD and D3(BJ) (96 atoms): 225 s on 16 vCPUs (Intel Xeon).", "relaxations with a learned potential, and not DFT (96 atoms): 20 s on one shared H100.", "checks of the proposed structures with the learned potential PET-MAD and D3(BJ) (96 atoms): 22 s on 8 vCPUs (AMD EPYC).", "rev-vdW-DF2 single point of a molecule in VASP, after a rough start in RPBE (1 atoms): 72 s on 8 vCPUs (AMD EPYC).", "RPBE single point of a molecule in VASP, after a rough start in RPBE (1 atoms): 32 s on 8 vCPUs (Intel Xeon).", "HSE06-D3(BJ) single point of a molecule in VASP, after a rough start in RPBE (1 atoms): 55 s on 8 vCPUs (AMD EPYC).", "rev-vdW-DF2 single point in VASP, after a rough start in RPBE, 4 runs (95 to 96 atoms): 136 to 224 s each on 16 vCPUs (AMD EPYC, Intel Xeon).", "RPBE single point in VASP, after a rough start in RPBE, 4 runs (95 to 96 atoms): 152 to 193 s each on 16 vCPUs (AMD EPYC, Intel Xeon).", "HSE06-D3(BJ) single point in VASP, after a rough start in RPBE, 4 runs (95 to 96 atoms): 251 to 510 s each on 32 vCPUs (AMD EPYC, Intel Xeon).", "r²SCAN+rVV10 force constants by finite differences in VASP, 4 runs (95 to 96 atoms): 2,049 to 5,051 s each on 32 vCPUs (AMD EPYC, Intel Xeon).", "r²SCAN+rVV10 force constants by finite differences in VASP (1 atoms): 307 s on 8 vCPUs (AMD EPYC).", "search for open lines to the bond with the learned potential PET-MAD and D3(BJ) (96 atoms): 543 s on 16 vCPUs (AMD EPYC).", "r²SCAN+rVV10 search for a direct attack in VASP, with the learned potential PET-MAD choosing the steps, 5 runs (96 atoms): 1,547 to 13,242 s each on 32 vCPUs (AMD EPYC, Intel Xeon).", "search for an intact product with the learned potential PET-MAD and D3(BJ) (96 atoms): 664 s on 16 vCPUs (AMD EPYC)."]}